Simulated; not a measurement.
{"material": "Pm-3m HoHg(110) on Pm-3m HoTl(110)", "family": "joints between two conductors", "design": {"substrate": "HoTl", "film": "HoHg", "fit": 1}, "method": "One abrupt interface between two stoichiometric slabs in vacuum, at 0 K, with the film strained to the substrate. Indices are on the axes of each space group's standard setting. Each crystal was relaxed beforehand in r²SCAN+rVV10 in VASP. The learned potential PET-MAD ranked its faces and endings, and with D3 chose the arrangement, and but for magnetic metals and some other magnets set the film's thinning and inner displacements and each slab's far face, which DFT holds as they are. r²SCAN+rVV10 in our DFT code (PAW, 480 eV, dipole correction) relaxed up to 6 Å on each side of the interface, and the same atoms of each slab alone, for up to three pairs of endings. The values are those of the pair with the highest work of separation less the cost of its two cuts, which is the potential's less what the bare slabs gain in DFT.", "check_against_measurements": {"summary": "The works were compared with published values for 30 pairs. The 6 pairs of solid elements, whose values rest on estimated surface energies, were 0.27 J/m² off (root mean square), but the 24 of a metal on a carbide, nitride or boride, mostly measured as liquid drops and then raised by 28% (the median by which the solid metals' calculated surface energies exceed their liquids' measured surface tensions), were 1.3 J/m² too high on average, and their differences hardly beat predicting none (1.15 against 1.26 J/m²). The work functions of 41 faces, nearly all of elements, were 0.31 eV off, and 0.11 eV too low on average. Works between other compounds, and the distance, are unchecked. About a fifth of the library was added after this comparison: most of its magnets, ordered alloys and semimetals, every crystal of over 24 atoms, and those with Pr, Nd or a noble gas.", "properties": {"work of separation": {"bar": "missed, with an error in a change of 1.18 J/m², against a bar of 0.45 and 1.44 for predicting no change", "least_change_taken_as_resolved": "1.45 J/m²"}, "contact potential": {"bar": "missed, with an error in a change of 0.41 eV, against a bar of 0.30 and 0.82 for predicting no change", "least_change_taken_as_resolved": "0.45 eV"}}}, "known_limit": "Where our DFT code holds a lanthanide's 4f shell in the core, it uses pslibrary's PAW files with an added f projector. That projector was set by agreement with VASP, so a repeat in VASP isn't wholly independent.", "warnings": ["The 4f electrons of Ho are held in the core, as for a trivalent atom, by pslibrary's PAW files with an added f projector that was set by agreement with VASP.", "Nothing tests how far the two crystals would react in time, or whether this interface could be grown. Other faces, endings or oxygen contents can give very different values."], "substrate": {"formula": "HoTl", "space_group": "Pm-3m", "lattice_lengths_A": [3.731, 3.731, 3.731], "face": "(110)", "cells_in_the_ending": 1, "outer_planes_before_relaxing": "HoTl, HoTl at 2.6 Å", "on_the_relaxed_bare_face": "each element's outermost atom lies at a depth of 0.0 Å for Tl and 0.1 Å for Ho", "bare_work_function_eV": 3.79}, "film": {"formula": "HoHg", "space_group": "Pm-3m", "lattice_lengths_A": [3.66, 3.66, 3.66], "face": "(110)", "cells_in_the_ending": 1, "outer_planes_before_relaxing": "HoHg, HoHg at 2.6 Å", "on_the_relaxed_bare_face": "each element's outermost atom lies at a depth of 0.0 Å for Ho and 0.0 Å for Hg", "note": "The lattice lengths are the unstrained crystal's, and the bare levels the strained film's.", "bare_work_function_eV": 3.81}, "fit": "1 cell of HoHg(110) on 1 of HoTl(110), with [001] along [001], in 19.7 Å² and 20 atoms; the film is strained by +1.9% and +1.9% in the plane and −1.5% along its normal", "values": {"work_of_separation_J_per_m2": 2.26, "shortest_distance_across_A": 3.17, "contact_potential_eV": 0.02}, "standard_errors": {}, "definitions": {"work_of_separation_J_per_m2": "The energy to part the interface into two relaxed slabs, with the film still strained.", "shortest_distance_across_A": "The shortest distance between an atom of the substrate and one of the film.", "contact_potential_eV": "The film's work function less the substrate's, on the bare faces that join."}, "search": ["the learned potential PET-MAD, with D3's dispersion, relaxed 32 placings, and has a work of separation of 2.37 J/m² for this one", "HoTl ends, before relaxing and in one cell of its face, in HoTl, HoTl at 2.6 Å", "HoHg ends, before relaxing and in one cell of its face, in HoHg, HoHg at 2.6 Å", "the potential has no spin, and was given Y in place of Ho"], "other_endings": [], "bonding": "shortest distance across 3.17 Å (Hg–Ho, the film's atom first); contacts within 1.17 times their covalent radii and 0.7 Å of both atoms' shortest: Hg–Ho 10.2 per nm² at 3.17 Å, Ho–Tl 10.2 per nm² at 3.25 Å, Ho–Ho 10.2 per nm² at 3.68–3.73 Å", "structure": {"cell_A": [[3.731, 0.0, 0.0], [0.0, 5.276, 0.0], [0.0, 0.0, 38.4]], "symbols": "Ho Tl Ho Tl Ho Tl Ho Tl Ho Tl Ho Hg Ho Hg Ho Hg Ho Hg Ho Hg", "substrate_atoms": 10, "positions_from_the_learned_potential_A": [[3.72, 0.01, 7.41], [1.86, 2.64, 7.3], [3.73, 2.64, 10.1], [1.86, 0.01, 10.1], [0.0, 0.0, 12.77], [1.87, 2.64, 12.77], [3.73, 2.55, 15.45], [1.87, 5.19, 15.42], [0.01, 5.11, 18.11], [1.88, 2.47, 18.13], [0.01, 2.44, 31.07], [1.87, 5.08, 31.1], [0.02, 5.08, 28.5], [1.87, 2.44, 28.51], [0.01, 2.44, 25.91], [1.88, 5.08, 25.91], [0.01, 5.08, 23.3], [1.88, 2.45, 23.34], [0.01, 2.44, 20.76], [1.87, 5.08, 20.72]], "relaxed_positions_A": [[3.72, 0.01, 7.41], [1.86, 2.64, 7.3], [3.73, 2.64, 10.1], [1.86, 0.01, 10.1], [0.0, 0.0, 12.77], [1.87, 2.64, 12.77], [3.73, 2.58, 15.41], [1.87, 5.22, 15.43], [0.01, 5.15, 18.11], [1.87, 2.51, 18.04], [0.0, 2.46, 30.97], [1.87, 5.1, 31.0], [0.01, 5.1, 28.4], [1.87, 2.46, 28.41], [0.01, 2.46, 25.81], [1.87, 5.1, 25.81], [0.01, 5.11, 23.24], [1.87, 2.47, 23.23], [0.01, 2.48, 20.71], [1.87, 5.11, 20.67]], "largest_force_eV_per_A": 0.014}, "run_times": ["structure search with the learned potential PET-MAD and D3 (20 atoms): 53 s on 16 vCPUs (AMD EPYC).", "r²SCAN+rVV10 relaxation of a slab in our DFT code, 3 runs (10 to 20 atoms): 15 to 47 s each on 16 vCPUs (AMD EPYC).", "r²SCAN+rVV10 single point of a slab in our DFT code, 3 runs (10 to 20 atoms): 9 to 35 s each on 16 vCPUs (AMD EPYC)."]}